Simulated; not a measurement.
{"formula": "Ba2RhPtBi4", "space_group": "Amm2", "property": "orbital make-up of the electronic states", "method": {"name": "r²SCAN+rVV10, with Löwdin's projections of the states", "program": "our DFT code", "known_error": "In our tests on 61 crystals, our DFT code and VASP agreed within 0.05 eV on a centre and 1 point on a share nine times in ten, but another choice of orbitals often changes a share by 10 to 60% of itself, and typically moves a centre by 0.1 eV, or by 0.3 for an early metal's d and 0.7 for a metal's p."}, "notes": ["Our DFT code projects the states on free atoms' orbitals, made orthogonal by Löwdin's method, and our own script averages over energy, so counts and shares are approximate.", "A shell's centre is the mean energy of the middle 80% of its filled states, over all its element's atoms, and its marks are the means around their 10% and 90% points. Its count includes its share of the bonds, so a formally empty shell has one too.", "Energies are from the Fermi level, and states are counted down to −12 eV, or −17 for Ba 5p, Bi 6s and Bi 6p. A shell may have gaps between its marks, so its centre is a mean and needn't be a level. Weight in a distant band can pull a mark far out, and the centre too.", "Densities of states are of both spins, and are converged to about 5%, except beside narrow peaks and in dips. Those at the Fermi level are averaged over about 0.1 eV, so beside a steep edge they take in its tail.", "The rest of the states lies in shells that aren't named, such as most elements' outer s, or in no orbital, as between the atoms. Most metals' empty p shells aren't projected on, so their neighbours' counts and shares take in part of that weight.", "The empty d shell of Ba is projected on for the shares, and not for the counts.", "The d shell of Ba is wide enough to take in part of the neighbours' states, so its weight at the Fermi level can be too high.", "These states are calculated without spin–orbit coupling, which would split Ba 5p, Bi 6p and Pt 5d."], "values": {"filled_shells": {"Ba 5p": {"electrons_per_atom": 6.0, "centre_eV": -13.99, "lower_mark_eV": -14.2, "upper_mark_eV": -13.4}, "Rh 4d": {"electrons_per_atom": 8.6, "centre_eV": -2.25, "lower_mark_eV": -3.8, "upper_mark_eV": -0.9}, "Pt 5d": {"electrons_per_atom": 9.2, "centre_eV": -3.27, "lower_mark_eV": -4.5, "upper_mark_eV": -1.7}, "Bi 6s": {"electrons_per_atom": 1.8, "centre_eV": -11.14, "lower_mark_eV": -12.4, "upper_mark_eV": -6.6}, "Bi 6p": {"electrons_per_atom": 3.6, "centre_eV": -2.87, "lower_mark_eV": -5.8, "upper_mark_eV": -0.7}}, "states_at_the_fermi_level_per_eV_per_atom": 0.42, "mean_states_per_eV_per_atom_in_ranges_from_the_fermi_level": {"−1.5 to 0 eV": 0.63, "−0.3 to 0 eV": 0.38, "0 to 0.3 eV": 0.41, "0 to 1.5 eV": 0.46}, "shares_at_the_fermi_level_percent": {"Bi 6p": 47, "Rh 4d": 17, "Ba 5d": 17, "Pt 5d": 8, "Bi 6s": 4, "the rest": 6}, "states_at_the_fermi_level_per_eV_per_atom_of_its_element": {"Ba 5d": 0.29, "Rh 4d": 0.59, "Pt 5d": 0.27, "Bi 6s": 0.035, "Bi 6p": 0.4}}, "structure": {"cell": {"a": 5.061, "b": 4.946, "c": 19.171}, "sites": [["Ba", "2a", 0, 0, 0], ["Ba", "2b", 0.5, 0, 0.2157], ["Rh", "2a", 0, 0, 0.7978], ["Pt", "2b", 0.5, 0, 0.4234], ["Bi", "2a", 0, 0, 0.3588], ["Bi", "2a", 0, 0, 0.6591], ["Bi", "2b", 0.5, 0, 0.5647], ["Bi", "2b", 0.5, 0, 0.8557]], "relaxed_in": "r²SCAN+rVV10", "starting_structure": "a calculated one from the Open Quantum Materials Database"}, "ground_state": {"method": "r²SCAN+rVV10", "program": "our DFT code", "energy_above_hull_meV_per_atom": 0, "magnetic_order": "none"}, "notes_on_the_results": {"notes": ["Within 1.5 eV of the Fermi level the density of states, per eV and atom and averaged over about 0.1 eV, is highest (0.85) at the lower end of that range. Within 1.5 eV of the Fermi level it is lowest (0.35) at +0.45 eV."]}, "run_times": {"this_property": ["Our DFT code, r²SCAN+rVV10 single point with density of states, 2 runs (8 atoms, 448 k-points, 2,548-point k-mesh for the density of states): 78 to 91 s each on 16 vCPUs (AMD EPYC).", "Of these, the runs added for the analysis of the shells (methods run: r²SCAN+rVV10) used 21 vCPU-minutes.", "Of these, the runs added for the analysis of the Fermi level (methods run: r²SCAN+rVV10) used 24 vCPU-minutes.", "A calculation may also rest on runs that weren't added for it."]}}